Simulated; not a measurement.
{"material": "amorphous SiO₂/largely crystalline HfO₂ with an oxide layer of 50% Nb and 50% Sc, at 10.9×10¹⁴ cations/cm²", "family": "thinner and thicker dipole layers between amorphous silica and largely crystalline hafnia", "design": {"dopant": "Nb", "codopant": "Sc", "share": 50, "cations": 12}, "added_cations_1e14_per_cm2": {"Nb": 5.44, "Sc": 5.44}, "method": "Learned potentials made this structure. NEP89 quenched the two films, and PET-MAD relaxed them, and then, with every mass set to 25 u, melted the middle of the stack at 5000 K, held it at 3200 K for 4.5 ps, cooled it to 1400 K in 9 ps and then to 100 K, and relaxed it. r²SCAN at 500 eV (PAW, Γ point, dipole correction) then relaxed it for up to 12 steps, towards 0.12 eV/Å. Atoms tagged 0 stayed where the potentials put them, and those tagged 2 moved as one body. The undoped stacks' and crystalline oxides' values were calculated beforehand in the DFT code, with the same PAW files. A threshold shift is the vacuum step of a blank, which is the same stack with a layer of HfO₂, less this stack's. The blank's layer has as many cations as this one. What HSE06 adds to the blank is taken from a blank with eight. No cell was tested for whether bonds still join the silica to the hafnia.", "check_against_measurements": "At this dose the method failed its check. With La, Al and Y, mean shifts from the blank were 0.37 V off, where predicting no shift gives 0.29, though the three came out in the measured order. From the stack with no layer, which wasn't the check's zero, they were 0.20 V off. The measured values were interpolated or scaled from other doses, and the other elements and quantities are unchecked at this one. No measured shift was compared for Nb. Measured with Sc alone, in other stacks: −0.05 V for a whole film of its oxide, with fixed charge taken out (Adachi et al., ECS Transactions 11(4), 157, 2007).", "limits": "There is no silicon channel, gate metal or fixed charge, and the layer was put at the interface by hand. The potentials have no explicit long-range electrostatics. PET-MAD's energies favour large dipoles more than r²SCAN's do, so it probably exaggerates differences between layers. The slab's free faces can set its gap. The melt's height is fixed by an assumed volume for each oxide, which the added thickness mostly repeats.", "note": "This is one small glass. Its step scatters from glass to glass by 0.6 to 1.2 V, depending on the layer, so only the mean of many is a prediction. A state's shares are as the DFT code divides it among the atoms, and another division would give other shares.", "zero_of_the_shifts": "The blank only adds HfO₂ to HfO₂, which should shift nothing, yet its vacuum step lies 0.41 ± 0.05 V from that of the stack with no layer, for an unknown cause. So the zero of these shifts is unsure by about that much, and those from the blank were mostly more negative than the measured ones. This layer's mean shift is negative from the blank and positive from the stack with no layer, so the calculation doesn't show which way it moves a threshold.", "threshold_shift_of_all_cells_V": {"mean": -0.199, "standard_error": 0.065, "cells": 128, "mean_from_the_stack_with_no_layer": 0.211}, "r2SCAN": {"vacuum_step_hafnia_less_silica_eV": -1.428, "slab_gap_eV": 3.813, "highest_filled_state_shares": {"Si": 0.0, "O": 0.95, "Hf": 0.02, "Nb": 0.01, "Sc": 0.02}, "lowest_empty_state_shares": {"Si": 0.0, "O": 0.34, "Hf": 0.05, "Nb": 0.57, "Sc": 0.04}, "threshold_shift_V": -0.297, "largest_force_left_eV_per_angstrom": 0.076, "dopants": {"Nb": {"effective_coordination_number": 4.67, "oxygen_bond_angstrom": 1.928, "share_of_its_oxygens_on_Si": 0.23, "share_of_its_oxygens_on_Hf": 0.31}, "Sc": {"effective_coordination_number": 5.02, "oxygen_bond_angstrom": 2.076, "share_of_its_oxygens_on_Si": 0.32, "share_of_its_oxygens_on_Hf": 0.25}}, "Si_O_Si_bridges": 43, "oxygens_on_one_Si": 10, "O_O_bonds": 0}, "structure_from_the_learned_potentials": {"cell_angstrom": [10.5, 10.5, 31.0], "elements": "Si Si O O O O Si Si O Si Si Si O O Si O O O O O Si Si Si O Si Si O O Si Si O Si O O O O O Si Si O O O O O O O O O O O Si O Si O O O Si O O O Si O O O O O O O O Si Si O O O O O O O O Hf Hf O Hf Hf O O Hf O O Hf Hf O O O Hf O O O O O O O Hf O O Hf Hf Hf Hf O O Hf Hf O O O Hf Hf O O O O O O Hf O O Hf Hf O O O O Hf O O Hf O O O Hf O Hf O Nb O O O O Nb Sc O O O O Nb O O O O O O Nb O O O Nb Sc Sc O O Sc Nb O O O O O Sc Sc", "tags": "010100010111011111010101011000001110111100011011101101011010000110011010122222112222222112211212121211111112222112212221112122121212211111221111111111111111111111111111111111111111", "positions_angstrom": [[0.085, 1.847, 6.456], [1.043, 8.166, 9.501], [5.733, 1.923, 9.118], [3.443, 4.245, 12.639], [9.48, 2.924, 5.825], [9.494, 8.159, 6.396], [8.336, 3.964, 6.451], [1.974, 9.262, 12.286], [6.788, 7.422, 6.166], [3.756, 3.028, 11.569], [7.033, 1.541, 9.956], [2.652, 1.342, 13.466], [6.843, 3.628, 5.877], [4.277, 6.754, 12.174], [4.654, 8.13, 11.477], [5.146, 2.388, 12.032], [0.736, 4.89, 19.649], [1.22, 8.245, 13.301], [8.656, 5.58, 6.347], [4.635, 4.876, 15.285], [0.212, 9.227, 6.747], [9.934, 3.453, 11.887], [4.4, 2.756, 8.723], [9.652, 1.998, 12.563], [8.275, 7.118, 6.828], [8.739, 7.336, 9.931], [1.331, 9.069, 10.812], [4.267, 8.167, 5.384], [3.259, 9.254, 6.135], [3.869, 7.798, 8.503], [1.657, 8.867, 6.023], [5.261, 3.991, 6.138], [6.416, 4.556, 12.416], [8.007, 6.282, 10.942], [0.921, 3.968, 12.2], [4.216, 2.88, 5.513], [3.573, 9.209, 12.029], [6.606, 2.917, 12.364], [7.385, 9.499, 11.504], [3.706, 3.421, 10.016], [1.594, 2.156, 5.907], [10.28, 0.24, 6.26], [2.362, 7.375, 8.931], [4.712, 8.036, 9.852], [1.684, 0.104, 13.147], [8.092, 7.309, 8.448], [8.41, 1.388, 9.163], [2.769, 1.829, 11.898], [7.416, 2.736, 10.99], [3.715, 9.208, 7.705], [7.748, 5.604, 12.39], [8.461, 8.806, 10.529], [5.203, 6.975, 6.064], [9.082, 5.398, 15.89], [8.313, 3.641, 8.032], [6.164, 8.528, 11.91], [0.15, 8.689, 14.464], [0.012, 2.103, 8.057], [10.346, 7.101, 9.836], [4.516, 6.73, 7.503], [3.172, 1.799, 6.184], [5.078, 5.465, 5.438], [3.427, 1.845, 7.795], [8.966, 4.572, 12.619], [9.849, 3.458, 10.259], [3.462, 0.288, 5.627], [4.916, 3.97, 7.75], [5.272, 0.684, 19.815], [6.668, 0.211, 10.748], [9.313, 2.744, 8.926], [1.949, 4.108, 13.438], [0.502, 9.185, 8.365], [8.084, 9.886, 12.891], [4.266, 4.265, 23.803], [1.789, 2.51, 25.56], [4.598, 6.015, 25.614], [9.848, 2.508, 25.615], [1.789, 6.012, 25.561], [7.085, 6.549, 13.529], [9.447, 6.052, 20.324], [3.155, 9.512, 24.087], [7.038, 9.514, 25.559], [5.743, 7.761, 25.189], [0.492, 4.257, 25.19], [4.266, 0.763, 23.804], [1.738, 7.763, 23.602], [0.491, 7.759, 25.189], [5.426, 7.953, 19.794], [0.293, 7.757, 19.841], [0.494, 0.758, 25.19], [8.406, 9.511, 24.087], [9.871, 9.284, 18.112], [5.375, 3.163, 18.758], [9.518, 0.76, 23.802], [4.006, 2.465, 20.099], [6.988, 7.758, 23.602], [0.099, 2.73, 18.322], [1.789, 9.51, 25.56], [0.364, 9.502, 21.701], [7.04, 6.014, 25.562], [8.973, 6.074, 18.342], [2.14, 9.699, 17.942], [6.942, 4.186, 21.533], [3.291, 4.412, 20.193], [5.721, 5.746, 21.001], [1.626, 7.703, 21.49], [1.686, 4.401, 21.501], [3.155, 6.014, 24.088], [5.741, 0.761, 25.19], [4.597, 9.511, 25.614], [7.036, 2.51, 25.559], [4.137, 9.461, 20.263], [9.409, 9.442, 20.257], [9.849, 6.009, 25.612], [1.738, 4.262, 23.604], [8.076, 6.024, 21.981], [8.405, 2.508, 24.088], [8.406, 6.009, 24.087], [4.595, 2.515, 25.616], [8.094, 9.529, 21.947], [2.859, 2.495, 21.936], [0.39, 2.686, 21.303], [9.516, 4.257, 23.804], [8.129, 2.357, 21.896], [3.155, 2.514, 24.087], [6.988, 0.761, 23.603], [0.09, 0.657, 19.85], [5.74, 4.263, 25.191], [9.234, 2.316, 19.852], [6.986, 4.263, 23.604], [8.453, 4.23, 20.181], [1.738, 0.764, 23.602], [9.516, 7.76, 23.8], [6.715, 7.729, 21.435], [8.213, 7.759, 20.131], [2.878, 6.11, 22.014], [6.709, 0.737, 21.496], [7.086, 4.298, 16.505], [4.267, 7.763, 23.801], [9.848, 9.509, 25.614], [1.358, 0.877, 21.55], [8.104, 2.375, 18.12], [4.407, 6.135, 19.463], [5.561, 9.503, 21.731], [7.673, 6.14, 17.063], [2.944, 7.686, 19.794], [5.897, 5.85, 18.022], [5.478, 8.952, 14.654], [2.921, 9.419, 21.898], [5.454, 0.134, 15.344], [1.431, 1.094, 18.342], [9.42, 2.184, 15.371], [3.951, 0.879, 14.307], [2.687, 2.644, 18.3], [0.851, 8.245, 15.893], [1.7, 4.381, 18.061], [10.094, 10.202, 14.565], [5.461, 2.29, 16.352], [1.256, 6.417, 17.546], [7.189, 2.203, 13.636], [2.711, 0.738, 20.022], [9.45, 7.634, 14.358], [8.82, 1.077, 14.081], [7.384, 0.168, 15.232], [5.619, 2.624, 21.446], [1.706, 5.406, 14.29], [0.922, 8.32, 17.902], [7.512, 8.43, 14.419], [0.431, 6.092, 15.612], [2.012, 2.654, 14.215], [0.793, 4.186, 16.483], [6.32, 1.444, 18.084], [5.229, 4.089, 16.862], [7.424, 7.764, 16.319], [7.989, 0.571, 19.914], [3.529, 5.078, 17.772], [5.308, 10.356, 17.138], [0.347, 6.039, 21.811], [9.231, 3.474, 16.795], [5.032, 5.677, 13.536]]}, "structure_after_r2SCAN": {"cell_angstrom": [10.5, 10.5, 31.0], "elements": "Si Si O O O O Si Si O Si Si Si O O Si O O O O O Si Si Si O Si Si O O Si Si O Si O O O O O Si Si O O O O O O O O O O O Si O Si O O O Si O O O Si O O O O O O O O Si Si O O O O O O O O Hf Hf O Hf Hf O O Hf O O Hf Hf O O O Hf O O O O O O O Hf O O Hf Hf Hf Hf O O Hf Hf O O O Hf Hf O O O O O O Hf O O Hf Hf O O O O Hf O O Hf O O O Hf O Hf O Nb O O O O Nb Sc O O O O Nb O O O O O O Nb O O O Nb Sc Sc O O Sc Nb O O O O O Sc Sc", "tags": "010100010111011111010101011000001110111100011011101101011010000110011010122222112222222112211212121211111112222112212221112122121212211111221111111111111111111111111111111111111111", "positions_angstrom": [[0.085, 1.847, 6.456], [1.018, 8.126, 9.489], [5.733, 1.923, 9.118], [3.486, 3.984, 12.654], [9.48, 2.924, 5.825], [9.494, 8.159, 6.396], [8.336, 3.964, 6.451], [1.902, 9.063, 12.346], [6.788, 7.422, 6.166], [3.782, 2.772, 11.574], [7.03, 1.376, 9.863], [2.611, 1.153, 13.49], [6.843, 3.628, 5.877], [4.307, 6.545, 12.092], [4.624, 7.974, 11.489], [5.163, 2.106, 12.025], [0.785, 4.712, 19.701], [1.132, 8.034, 13.344], [8.656, 5.58, 6.347], [4.829, 4.72, 15.343], [0.212, 9.227, 6.747], [9.919, 3.362, 11.934], [4.4, 2.756, 8.723], [9.684, 1.923, 12.652], [8.275, 7.118, 6.828], [8.735, 7.226, 9.933], [1.264, 8.957, 10.858], [4.267, 8.167, 5.384], [3.259, 9.254, 6.135], [3.869, 7.798, 8.503], [1.657, 8.867, 6.023], [5.261, 3.991, 6.138], [6.367, 4.342, 12.235], [7.977, 6.122, 10.872], [0.904, 3.911, 12.241], [4.216, 2.88, 5.513], [3.501, 8.97, 12.106], [6.602, 2.711, 12.367], [7.31, 9.42, 11.416], [3.7, 3.304, 10.064], [1.594, 2.156, 5.907], [10.28, 0.24, 6.26], [2.362, 7.375, 8.931], [4.709, 8.002, 9.864], [1.652, -0.094, 13.217], [8.092, 7.309, 8.448], [8.406, 1.366, 9.058], [2.754, 1.609, 11.907], [7.474, 2.355, 11.08], [3.715, 9.208, 7.705], [7.662, 5.441, 12.313], [8.483, 8.641, 10.649], [5.203, 6.975, 6.064], [9.234, 5.196, 15.923], [8.313, 3.641, 8.032], [6.124, 8.441, 11.971], [-0.157, 8.411, 14.297], [0.012, 2.103, 8.057], [10.343, 7.018, 9.775], [4.516, 6.73, 7.503], [3.172, 1.799, 6.184], [5.078, 5.465, 5.438], [3.427, 1.845, 7.795], [8.907, 4.46, 12.619], [9.817, 3.383, 10.305], [3.462, 0.288, 5.627], [4.916, 3.97, 7.75], [5.322, 0.509, 19.927], [6.614, -0.074, 10.387], [9.313, 2.744, 8.926], [1.988, 3.927, 13.433], [0.502, 9.185, 8.365], [7.858, 10.037, 12.776], [4.261, 4.075, 23.887], [1.785, 2.319, 25.645], [4.594, 5.824, 25.699], [9.844, 2.317, 25.7], [1.785, 5.822, 25.646], [6.89, 6.304, 13.452], [9.488, 5.872, 20.347], [3.151, 9.321, 24.172], [7.034, 9.323, 25.644], [5.739, 7.57, 25.274], [0.487, 4.067, 25.275], [4.261, 0.572, 23.888], [1.734, 7.572, 23.686], [0.486, 7.568, 25.274], [5.533, 7.802, 19.871], [0.347, 7.617, 19.862], [0.49, 0.568, 25.275], [8.402, 9.32, 24.172], [9.523, 9.052, 18.238], [5.457, 2.994, 18.859], [9.514, 0.569, 23.887], [4.05, 2.284, 20.167], [6.984, 7.568, 23.687], [0.16, 2.542, 18.412], [1.785, 9.32, 25.645], [0.383, 9.307, 21.788], [7.035, 5.823, 25.646], [9.109, 6.169, 18.323], [1.729, 9.458, 17.798], [6.995, 4.007, 21.6], [3.319, 4.239, 20.245], [5.758, 5.559, 21.062], [1.66, 7.525, 21.546], [1.717, 4.217, 21.569], [3.15, 5.824, 24.172], [5.736, 0.57, 25.274], [4.593, 9.321, 25.699], [7.032, 2.32, 25.644], [4.205, 9.276, 20.39], [9.401, 9.266, 20.36], [9.844, 5.818, 25.697], [1.734, 4.071, 23.689], [8.105, 5.806, 22.062], [8.4, 2.318, 24.173], [8.401, 5.819, 24.172], [4.591, 2.324, 25.7], [8.096, 9.34, 22.042], [2.897, 2.284, 21.993], [0.442, 2.481, 21.361], [9.511, 4.066, 23.888], [8.159, 2.209, 21.977], [3.151, 2.323, 24.172], [6.984, 0.57, 23.688], [0.123, 0.447, 19.913], [5.736, 4.072, 25.276], [9.281, 2.123, 19.929], [6.981, 4.072, 23.689], [8.49, 4.068, 20.182], [1.734, 0.573, 23.687], [9.512, 7.57, 23.885], [6.754, 7.536, 21.539], [8.266, 7.552, 20.28], [2.876, 5.904, 22.113], [6.723, 0.573, 21.595], [7.247, 4.111, 16.68], [4.262, 7.573, 23.886], [9.844, 9.318, 25.699], [1.414, 0.644, 21.607], [8.177, 2.125, 18.187], [4.52, 5.989, 19.506], [5.583, 9.319, 21.858], [7.795, 6.006, 17.031], [3.075, 7.503, 19.971], [6.014, 5.73, 18.054], [5.291, 8.797, 14.748], [2.925, 9.28, 21.993], [5.371, -0.026, 15.442], [1.45, 0.904, 18.41], [9.404, 1.916, 15.472], [3.904, 0.767, 14.374], [2.756, 2.446, 18.387], [0.266, 7.851, 15.817], [1.814, 4.194, 18.166], [9.942, 9.973, 14.46], [5.521, 2.143, 16.446], [1.331, 6.258, 17.579], [7.191, 2.198, 13.73], [2.754, 0.489, 20.035], [9.09, 7.597, 13.768], [8.756, 0.948, 14.075], [7.257, 0.013, 15.206], [5.652, 2.459, 21.535], [1.938, 5.225, 14.325], [0.523, 8.085, 17.818], [7.244, 8.284, 14.207], [0.636, 5.757, 15.703], [1.95, 2.477, 14.192], [0.957, 3.917, 16.566], [6.36, 1.254, 18.169], [5.345, 3.948, 16.938], [7.469, 7.5, 16.089], [8.026, 0.409, 20.052], [3.628, 4.9, 17.829], [5.238, 10.213, 17.251], [0.362, 5.872, 21.841], [9.291, 3.235, 16.861], [4.968, 5.414, 13.477]]}, "run_times": ["melt and quench of 2 cells with the learned potential PET-MAD, 64 runs (180 atoms): 2,268 to 5,567 s each on 4 vCPUs (AMD EPYC, Intel Xeon).", "r²SCAN relaxation, 128 runs (180 atoms): 93 to 1,139 s each on 16 vCPUs (AMD EPYC, Intel Xeon).", "HSE06 single point, 4 runs (180 atoms): 490 to 1,133 s each on 16 vCPUs (AMD EPYC, Intel Xeon)."]}